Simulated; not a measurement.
{"formula": "Co2MoSi", "space_group": "P4/mmm", "property": "magnetocrystalline anisotropy and orbital moments", "method": {"name": "r²SCAN with spin–orbit coupling, in the projected form, by second variation, summed by tetrahedra", "program": "dft", "known_error": "On 20 ferromagnetic metals in our tests, given their measured structures and orders, it had the measured easy direction for 16 and the anisotropy constant within a factor of two for 10, but another order can reverse its sign. r²SCAN has no unique form for spins that can tilt. On 60 random magnets with small cells, in the DFT code but with smearing, older PAW data and coarser k-meshes, the spin–orbit part in its multicollinear form, which we trust less, differed from the projected form's by a median of 21%, and had the other sign for 6. In the projected form, second variation came within 10% of self-consistent runs for 56 of the 58 of those that had both."}, "notes": ["The anisotropy is for 0 K, and includes the dipolar energy. We haven't tested the orbital moments against measurements.", "The remaining notes are on the crystal's structure and ground state.", "r²SCAN puts the magnetic metals Cr, Fe and Co too low in energy beside many of their compounds, so one that has been made can seem unstable, most of all where that element is among its competing phases.", "r²SCAN can give a metal moments that are too large, or that the real one lacks, and can choose the wrong order."], "caution": "The crystal's structure or ground state is in some doubt; see the notes after the results.", "structure": {"cell": {"a": 2.675, "c": 6.435}, "sites": [["Co", "2g", 0, 0, 0.2906], ["Mo", "1c", 0.5, 0.5, 0], ["Si", "1d", 0.5, 0.5, 0.5]], "relaxed_in": "r²SCAN", "starting_structure": "a calculated one from the Alexandria database"}, "values": {"anisotropy_constant_MJ_per_m3": -0.94, "anisotropy_energy_meV_per_magnetic_atom": -0.13, "easy_plane_at_right_angles_to": "c", "direction_is_clear_of_the_k_point_error": true, "field_that_turns_it_out_of_the_plane_T": 8.0, "spin_magnetisation_T": 0.29, "orbital_moments_μB": {"spins along c": {"Co": 0.012, "Mo": -0.004}, "spins along a": {"Co": 0.021, "Mo": -0.007}}}, "ground_state": {"method": "r²SCAN", "program": "dft", "energy_above_hull_meV_per_atom": 108, "magnetic_order": "ferromagnetic", "kind_of_order_is_decided_in_this_method": false}, "notes_on_the_results": {"notes": ["Spin–orbit coupling is added to the collinear state by second variation. In r²SCAN the spin moments within atomic spheres are Co 0.66, Mo 0.05, Si −0.03 μB.", "The spins lie in the plane at right angles to c. Along c they cost 0.135 meV per magnetic atom more, so K = −0.94 MJ/m³, to within about 0.03 from the k-points and how they are summed.", "In meV per magnetic atom, the energy along a less that along c is made of −0.136 from spin–orbit coupling in second variation with smearing, +0.002 from removing the smearing and −0.001 from the dipolar fields between the atoms (without a sample's shape). Half the change in each element's spin–orbit energy is Co −0.016, Mo −0.121, Si +0.002. That splits what two elements cause together equally between them, and would add up to the first part if second order were exact.", "Orbital moments are means over a site's atoms, projected on orthogonalised (Löwdin) atomic orbitals, in second variation, and positive where parallel to the atom's spin.", "As a magnet it has no easy axis, and so no magnetic hardness.", "The dipolar part is summed over the spin density of the run without spin–orbit coupling. It leaves out each atom's field on itself, taking an atom to be all the points that lie nearest to it.", "In its projected form, r²SCAN sees the spin density only along the direction that is being tested, so a tilt of the spins away from that direction has no exchange field.", "The finest k-mesh has 8,000 points. The directions' energies are summed on it by tetrahedra, which have no smearing but converge more slowly with the k-mesh. The density, the spin and orbital moments and the elements' shares have a Gaussian smearing of 0.1 eV. The PAW data and the cutoff, of 561 eV, are the defaults of the DFT code.", "The remaining notes are on the crystal's structure and ground state.", "The magnetic order is undecided, since the lowest states are too close to rank with confidence."]}, "run_times": {"this_property": ["r²SCAN single point (4 atoms, 1,000 k-points, spin-polarised): 8 s on 4 vCPUs (Intel Xeon).", "NumPy and SciPy, dipolar sum over the spin density: 1 s on 4 vCPUs (Intel Xeon).", "r²SCAN single point with force-theorem magnetic anisotropy, continued from the converged state (4 atoms, 1,000 k-points, 8,000-point k-mesh for the non-self-consistent bands, spin-polarised): 64 s on 4 vCPUs (Intel Xeon).", "Together these used 4.9 vCPU-minutes."]}}